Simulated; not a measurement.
{"formula": "VPt8Ga2", "space_group": "C2/m", "property": "magnetic ground state among collinear orders", "method": {"name": "r²SCAN", "program": "dft", "known_error": "On metals of V to Ni other than oxides and halides in our tests, it told rightly whether a magnet has a net moment or is an antiferromagnet in 82 of 96, made strong magnets' net moments 14% too large on average, and gave moments to 13 of 22 that have no magnetic order. Its competing phases and elements may have used any of our builds. Put on one zero, their energies agreed within 0.13 meV per atom in nine of ten, but about one magnetic run in fifty ended in another state."}, "notes": ["The moments are spins alone, and a site's is that within a sphere whose radius is about 0.4 of its atom's shortest bond.", "A label such as Pt1 counts that element's sites, in the structure's order.", "The values with spin–orbit coupling rest on a further run, with no atom moved and the spins started along c. All the others leave it out.", "Plain r²SCAN's moments in the antiferromagnetic metals that we tested were about right where the measured ones are large, but 1 to 2 μB too high where those are about 2 μB or less. Plain r²SCAN also gives moments, small or large, to many metals that have no magnetic order."], "caution": "Some of these results are doubtful; see the notes after them.", "structure": {"cell": {"a": 13.951, "b": 3.99, "c": 6.265, "beta": 109.43}, "sites": [["V", "2a", 0, 0, 0], ["Pt", "4i", 0.102, 0, 0.4567], ["Pt", "4i", 0.1782, 0, 0.9331], ["Pt", "4i", 0.3585, 0, 0.8032], ["Pt", "4i", 0.4569, 0, 0.2704], ["Ga", "4i", 0.2835, 0, 0.3503]], "relaxed_in": "r²SCAN", "starting_structure": "a calculated one from the Alexandria database"}, "values": {"magnetic_order": "antiferromagnetic", "kind_of_order_is_decided_in_this_method": true, "net_moment_μB_per_formula_unit": 0.0, "site_moments_μB": {"V": [1.25, -1.25], "Pt1": [0.04, -0.04]}, "with_spin_orbit": {"sizes_of_spin_moments_μB": {"V": 1.24}}, "without_it_on_the_same_k_points": {"sizes_of_spin_moments_μB": {"V": 1.26}}, "list_of_orders": [{"order": "the ground state's order (spins opposed in all of the V–V pairs at 4.00 Å, all at 6.26 Å and half at 7.24 Å)", "energy_meV_per_magnetic_atom": -30}, {"order": "spins opposed in all of the V–V pairs at 4.00 Å, none at 6.26 Å and half at 7.24 Å", "energy_meV_per_magnetic_atom": -22}, {"order": "spins opposed in none of the V–V pairs at 4.00 Å, all at 6.26 Å and none at 7.24 Å", "energy_meV_per_magnetic_atom": -13.8}, {"order": "spins opposed in none of the V–V pairs at 4.00 Å, all at 6.26 Å and all at 7.24 Å", "energy_meV_per_magnetic_atom": -13.5}, {"order": "parallel spins (0.9 μB on V)", "energy_meV_per_magnetic_atom": 0}]}, "ground_state": {"method": "r²SCAN", "program": "dft", "energy_above_hull_meV_per_atom": 90}, "notes_on_the_results": {"notes": ["By their coarse meshes of k-points, the list's energies can be several meV off.", "Spins are opposed in all of the V–V pairs at 3.99 Å. The spins form alternating (1 1 −1) layers, 3.4 Å apart.", "This is the lowest state found from seven collinear starts. The list's distances and energies, per V, are from rougher runs with fewer k-points, on the structure relaxed from parallel spins. With the two compared states relaxed and with the full k-points, this state lies 33 meV per V below parallel spins. The list leaves out further states, from −9.4 up."]}}